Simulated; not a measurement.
{"formula": "FeNi6Zn", "space_group": "P4/mmm", "property": "band gap", "method": {"name": "HSE06, without phonons or spin–orbit coupling", "program": "dft", "known_error": "In our tests HSE06 closed several narrow gaps, of up to 0.3 eV, and an optical one of 0.75 eV. A zero can also be false where the real crystal has a lower symmetry."}, "notes": ["The remaining notes are on the crystal's structure and ground state.", "r²SCAN puts the magnetic metals Cr, Fe and Co too low in energy beside many of their compounds, so one that has been made can seem unstable, most of all where that element is among its competing phases.", "r²SCAN can give a metal moments that are too large, or that the real one lacks, and can choose the wrong order."], "structure": {"cell": {"a": 3.534, "c": 6.992}, "sites": [["Fe", "1a", 0, 0, 0], ["Ni", "1c", 0.5, 0.5, 0], ["Ni", "1d", 0.5, 0.5, 0.5], ["Ni", "4i", 0, 0.5, 0.2461], ["Zn", "1b", 0, 0, 0.5]], "relaxed_in": "r²SCAN", "starting_structure": "a calculated one from the Alexandria database"}, "values": {"band_gap_eV": 0.0}, "ground_state": {"method": "r²SCAN", "program": "dft", "energy_above_hull_meV_per_atom": 2, "band_gap_eV": 0.0, "magnetic_order": "ferromagnetic"}, "notes_on_the_results": {"notes": ["Neither spin has a gap at the Fermi level in HSE06."]}, "run_times": {"this_property": ["HSE06 single point with band energies (8 atoms, 216 k-points, bands at 10 k-points, spin-polarised): 57 s on 16 vCPUs (Intel Xeon).", "HSE06 single point (8 atoms, 216 k-points, spin-polarised): 45 s on 16 vCPUs (Intel Xeon).", "Together these used 27 vCPU-minutes."]}}